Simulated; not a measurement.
{"formula": "Ge2As2O7", "space_group": "P-1", "property": "relaxed structure and formation energy", "method": {"name": "r²SCAN", "program": "dft", "known_error": "On oxides and halides in our tests, it missed measured formation enthalpies by 0.07 eV per atom and volumes by 1% on average. Its competing phases and elements may have used any of our builds. Put on one zero, their energies agreed within 0.13 meV per atom in nine of ten, but about one magnetic run in fifty ended in another state."}, "notes": ["A learned potential took the relaxation's first steps, and DFT finished it. No distortion of lower symmetry was looked for, except any that an order of spins or orbitals brings, so the crystal may be unstable against one.", "The hull is built from a list of measured and predicted phases of these elements, in the same method. Most of those were relaxed by a learned potential and then loosely by DFT, which in a few left the potential's cell as it was.", "A label such as Ge1 counts that element's sites, in the structure's order.", "The gap in r²SCAN is typically 20 to 30% too narrow, by our tests."], "structure": {"cell": {"a": 7.208, "b": 7.576, "c": 13.385, "alpha": 85.92, "beta": 80.72, "gamma": 80.21}, "sites": [["Ge", "2i", 0.0601, 0.4609, 0.1354], ["Ge", "2i", 0.2482, 0.8084, 0.6025], ["Ge", "2i", 0.2961, 0.9676, 0.7953], ["Ge", "2i", 0.332, 0.6142, 0.3979], ["As", "2i", 0.0765, 0.2085, 0.6442], ["As", "2i", 0.0848, 0.7982, 0.9955], ["As", "2i", 0.19, 0.2698, 0.334], ["As", "2i", 0.4097, 0.3606, 0.8186], ["O", "2i", 0.051, 0.2468, 0.0975], ["O", "2i", 0.0753, 0.0673, 0.7602], ["O", "2i", 0.0651, 0.6845, 0.647], ["O", "2i", 0.1553, 0.3991, 0.8257], ["O", "2i", 0.1683, 0.0289, 0.5594], ["O", "2i", 0.1701, 0.7944, 0.3555], ["O", "2i", 0.2088, 0.4334, 0.2283], ["O", "2i", 0.1786, 0.5726, 0.0299], ["O", "2i", 0.2227, 0.422, 0.4232], ["O", "2i", 0.2889, 0.8368, 0.909], ["O", "2i", 0.3973, 0.686, 0.507], ["O", "2i", 0.3911, 0.8193, 0.6971], ["O", "2i", 0.4435, 0.1228, 0.8075], ["O", "2i", 0.4539, 0.417, 0.6862]], "relaxed_in": "r²SCAN", "before_relaxation": {"source": "a calculated one from the Alexandria database", "space_group": "P-1", "cell": {"a": 7.25, "b": 7.61, "c": 13.651, "alpha": 88.2, "beta": 80.54, "gamma": 84.07}, "sites": [["Ge", "2i", 0.0695, 0.4625, 0.1286], ["Ge", "2i", 0.2561, 0.8254, 0.5947], ["Ge", "2i", 0.3044, 0.9729, 0.7909], ["Ge", "2i", 0.3299, 0.6339, 0.3871], ["As", "2i", 0.0738, 0.2082, 0.6527], ["As", "2i", 0.1155, 0.805, 0.9943], ["As", "2i", 0.1729, 0.2753, 0.3329], ["As", "2i", 0.3982, 0.3791, 0.8276], ["O", "2i", 0.0661, 0.2576, 0.0712], ["O", "2i", 0.0795, 0.0579, 0.7623], ["O", "2i", 0.0834, 0.6834, 0.6453], ["O", "2i", 0.1435, 0.4064, 0.8293], ["O", "2i", 0.1579, 0.0378, 0.5595], ["O", "2i", 0.1774, 0.8045, 0.3407], ["O", "2i", 0.2057, 0.4281, 0.2247], ["O", "2i", 0.2057, 0.5895, 0.0361], ["O", "2i", 0.216, 0.4393, 0.4186], ["O", "2i", 0.2977, 0.8069, 0.8859], ["O", "2i", 0.4004, 0.7172, 0.4937], ["O", "2i", 0.4122, 0.8569, 0.681], ["O", "2i", 0.4277, 0.1377, 0.8319], ["O", "2i", 0.4518, 0.4049, 0.6931]]}}, "values": {"formation_energy_eV_per_atom": -1.491, "energy_above_hull_meV_per_atom": 76, "cohesive_energy_eV_per_atom": 4.53, "band_gap_eV": 4.34, "gap_is_direct": false, "least_direct_gap_eV": 4.36, "density_g_per_cm3": 3.81, "volume_Å3_per_atom": 16.14, "magnetic_order": "none", "dimensions_of_bonding": 3, "is_polar": false, "nearest_neighbours_Å": {"Ge–O": 1.74, "As–O": 1.77}, "neighbours": {"Ge1, Ge2, Ge3 and Ge4": "4 O at 1.74 to 1.77 Å [GeO₄ tetrahedron, angles 103 to 118°]", "As1, As2, As3 and As4": "3 O at 1.77 to 1.82 Å [AsO₃ trigonal pyramid]", "O1, O2, O3, O4, O5, O6, O7, O8, O9, O10, O13 and O14": "1 Ge at 1.75 to 1.77 Å and 1 As at 1.77 to 1.82 Å (Ge–O–As 118 to 147°)", "O11 and O12": "2 Ge at 1.74 to 1.77 Å (117 to 127° apart)"}, "shortest_distances_of_other_pairs_Å": {"Ge–Ge": 3.02}, "lowest_mixture_of_other_formulas": [{"formula": "GeO2", "space_group": "P4_2/mnm", "share_of_atoms": 0.545, "formation_energy_eV_per_atom": -1.818, "structure_is_from": "the Materials Project"}, {"formula": "As2O3", "space_group": "P2_1/c", "share_of_atoms": 0.455, "formation_energy_eV_per_atom": -1.265, "structure_is_from": "the Materials Project"}], "energy_above_that_mixture_meV_per_atom": 76}, "notes_on_the_results": {"notes": ["Through its 4 O, Ge1 shares corners with 4 As. Through its 4 O, Ge2 shares corners with 2 Ge (Ge–O–Ge 117 to 127°) and 2 As. Through their 4 O, Ge3 and Ge4 each share corners with 1 Ge (Ge–O–Ge 117 to 127°) and 3 As. Through its 3 O, each As shares corners with 3 Ge.", "The formation energy is relative to diamond Ge, black As (not its usual form) and O₂ molecules.", "Another structure of this formula, one from the Materials Project in space group P-1 too, is level with the crystal, and its volume is about 2% smaller.", "No moments survive from a start with parallel spins.", "The band gap is indirect, from a point near k = (0.26, 0.43, 0.35) to a point near k = (0.49, 0.26, 0.55). At their nearest, the two edges' k-points lie 0.28 Å⁻¹ apart. The least direct gap lies at a point near k = (0.5, 0.31, 0.52). Here k is in the reciprocal axes of the conventional cell."]}, "run_times": {"relaxation_and_ground_state": ["The learned potential PET-MAD, first guess at the structure, which DFT may not use (44 atoms): 26 s on 4 vCPUs (Intel Xeon).", "r²SCAN single point, 2 runs (44 atoms): 17 s (60 k-points) and 18 s (18 k-points, spin-polarised) on 16 vCPUs.", "r²SCAN relaxation (44 atoms, 18 k-points, 11 steps): 60 s on 16 vCPUs (Intel Xeon).", "r²SCAN single point with band energies, 3 runs (44 atoms, 18 k-points): from 13 s (bands at 15 k-points) to 67 s (bands at 96 k-points) on 16 vCPUs (AMD EPYC), summing to 1.9 min.", "Together these used 58 vCPU-minutes."]}}